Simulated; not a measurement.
{"formula": "Mn3Pd5", "space_group": "P4/mmm", "property": "magnetocrystalline anisotropy and orbital moments", "method": {"name": "r²SCAN with spin–orbit coupling, in the projected form, by second variation, summed by tetrahedra", "program": "dft", "known_error": "On 20 ferromagnetic metals in our tests, given their measured structures and orders, it had the measured easy direction for 16 and the anisotropy constant within a factor of two for 10, but another order can reverse its sign. r²SCAN has no unique form for spins that can tilt. On 60 random magnets with small cells, in the DFT code but with smearing, older PAW data and coarser k-meshes, the spin–orbit part in its multicollinear form, which we trust less, differed from the projected form's by a median of 21%, and had the other sign for 6. In the projected form, second variation came within 10% of self-consistent runs for 56 of the 58 of those that had both."}, "notes": ["The anisotropy is for 0 K, and includes the dipolar energy. We haven't tested the orbital moments against measurements.", "The remaining notes are on the crystal's structure and ground state.", "r²SCAN can give a metal moments that are too large, or that the real one lacks, and can choose the wrong order.", "r²SCAN's large moments on Mn made several metals' volumes over 5% too large in our tests."], "caution": "The crystal's structure or ground state is in some doubt; see the notes after the results.", "values": {"anisotropy_constant_MJ_per_m3": 0.18, "anisotropy_energy_meV_per_magnetic_atom": 0.044, "easy_axis": "[110]", "hard_axis": "c", "direction_is_clear_of_the_k_point_error": true, "orbital_moments_μB": {"spins along [110]": {"Mn1": 0.016, "Mn2": 0.013}, "spins along [1 −1 0]": {"Mn1": 0.015, "Mn2": 0.013}}}, "structure": {"cell": {"a": 2.844, "c": 14.604}, "sites": [["Mn", "1a", 0, 0, 0], ["Mn", "2h", 0.5, 0.5, 0.375], ["Pd", "1b", 0, 0, 0.5], ["Pd", "2g", 0, 0, 0.2563], ["Pd", "2h", 0.5, 0.5, 0.1202]], "relaxed_in": "r²SCAN", "starting_structure": "a calculated one from the Alexandria database"}, "ground_state": {"method": "r²SCAN", "program": "dft", "energy_above_hull_meV_per_atom": 20, "magnetic_order": "antiferromagnetic"}, "notes_on_the_results": {"notes": ["In the calculated order, spins are opposed in all of the Mn1–Mn1 pairs at 2.84 Å and in all of the Mn2–Mn2 pairs at 2.84 Å. An element's sites are numbered as they come in the structure. The real crystal's pattern can be another.", "Spin–orbit coupling is added to the collinear state by second variation. In r²SCAN the spin moments within atomic spheres are Mn1 ±4.08, Mn2 ±4.08 μB.", "The easiest direction is [110]. Spins along [1 −1 0] cost 0.044 meV per magnetic atom more, and along c, the hardest, 0.184. The barrier between the first two is K = 0.177 MJ/m³, to within about 0.022 from the k-points and how they are summed. The order has less symmetry than the crystal, and these directions are for one of its domains.", "In meV per magnetic atom, the energy along [1 −1 0] less that along [110] is made of +0.055 from spin–orbit coupling in second variation with smearing, −0.009 from removing the smearing and −0.003 from the dipolar fields between the atoms (without a sample's shape). Half the change in each element's spin–orbit energy is Mn +0.025, Pd +0.025. That splits what two elements cause together equally between them, and would add up to the first part if second order were exact.", "Orbital moments are means over a site's atoms, projected on orthogonalised (Löwdin) atomic orbitals, in second variation, and positive where parallel to the atom's spin.", "The dipolar part is summed over the spin density of the run without spin–orbit coupling. It leaves out each atom's field on itself, taking an atom to be all the points that lie nearest to it. With touching spheres as the atoms, it would be −0.002 meV per magnetic atom, in place of −0.003.", "In its projected form, r²SCAN sees the spin density only along the direction that is being tested, so a tilt of the spins away from that direction has no exchange field.", "The finest k-mesh has 1,344 points. The directions' energies are summed on it by tetrahedra, which have no smearing but converge more slowly with the k-mesh. The density, the spin and orbital moments and the elements' shares have a Gaussian smearing of 0.1 eV. The PAW data and the cutoff, of 528 eV, are the defaults of the DFT code.", "The remaining notes are on the crystal's structure and ground state.", "Another structure of this formula, one from the Materials Project in space group Cmmm, lies 18 meV per atom below the crystal.", "In its magnetic order, a distortion strains the crystal by up to 0.3%, which is averaged out in the structure that is given."]}, "run_times": {"this_property": ["r²SCAN single point (16 atoms, 168 k-points, spin-polarised): 51 s on 8 vCPUs (Intel Xeon).", "NumPy and SciPy, dipolar sum over the spin density: 9 s on 8 vCPUs (Intel Xeon).", "r²SCAN single point with force-theorem magnetic anisotropy, continued from the converged state (16 atoms, 168 k-points, 1,344-point k-mesh for the non-self-consistent bands, spin-polarised): 14 min on 8 vCPUs (Intel Xeon).", "Together these used 2.0 vCPU-hours."]}}